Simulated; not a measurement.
{"formula": "Li(O2)4", "space_group": "P2/m", "property": "surface energy and work function", "of": {"face": "(0 1 0)", "termination": "half a plane of O, with 2 O at 1.42 Å and LiO2 at 2.85 Å beneath it as cut"}, "method": {"name": "r²SCAN+rVV10 on a slab", "program": "dft", "known_error": "In our r²SCAN tests on four faces of Fe and Ni, work functions were 0.25 to 1.0 eV too low, and Fe's mean surface energy matched measurement; other magnets' are untested."}, "notes": ["The slab was started in the crystal's magnetic order, and no other was tried at the face.", "The surface stress is rough: in our test on one face of a metal, it went from 0.8 to 1.9 N/m with the mesh and the thickness.", "Layers, chains or molecules can stay where they began, with forces under the limit, so the outer atoms' moves are unsure.", "The moments are sizes, for each element's outermost atoms, however deep those lie. Each is within a sphere whose radius is about 0.4 of its atom's shortest bond, so a change in that bond at the face changes the value by that alone.", "The cut leaves half of one plane on each side, and a face that ends in a whole plane can have very different values.", "The cut breaks no bond between nearest neighbours.", "The slab is bare and stoichiometric. A learned potential (PET-OMat) chose its cut, and r²SCAN+rVV10 relaxed it from the crystal's own positions, with its middle held. A reconstruction may have been missed, and no other thickness was tried.", "The remaining notes are on the crystal's structure and ground state.", "r²SCAN+rVV10 can give a metal moments that are too large, or that the real one lacks, and can choose the wrong order."], "caution": "Some of these results are doubtful; see the notes after them.", "structure": {"cell": {"a": 4.127, "b": 5.707, "c": 4.862, "beta": 113.87}, "sites": [["Li", "1a", 0, 0, 0], ["O", "2m", 0.3346, 0, 0.4492], ["O", "2n", 0.3407, 0.5, 0.4442], ["O", "4o", 0.3366, 0.2509, 0.9455]], "relaxed_in": "r²SCAN+rVV10", "starting_structure": "a calculated one from the Alexandria database", "slab": {"atoms": 36, "thickness_A": 11.4, "surface_cell": {"a": 4.86, "b": 7.7, "gamma": 78.6}}}, "values": {"surface_energy_J_per_m2": null, "work_function_eV": 5.57, "tensile_surface_stress_averaged_over_directions_N_per_m": 0.0, "outer_atoms_move_out_from_slab_middle_A": {"O": -0.1}, "moment_within_spheres_of_topmost_atoms_μB": {"O": 0.54}, "their_moment_within_spheres_in_the_crystal_μB": {"O": 0.52}}, "ground_state": {"method": "r²SCAN+rVV10", "program": "dft", "energy_above_hull_meV_per_atom": 50, "magnetic_order": "antiferromagnetic", "kind_of_order_is_decided_in_this_method": false}, "notes_on_the_results": {"notes": ["Relaxed in a learned potential, the crystal would itself distort in this face's cell. That may have lowered the surface energy by up to 0.70 J/m², so it isn't given as a value. The slab's free planes may have distorted too, so its other values are less sure.", "Another cut of this face, which the learned potential puts about as low or lower, wasn't calculated to the end or failed a check.", "The remaining notes are on the crystal's structure and ground state.", "The crystal's relaxation began in space group P1 with 9 atoms in the primitive cell, and ended within 0.03 Å of the higher symmetry of space group P2/m.", "Another structure of this formula, one from the Materials Project in space group R-3m, lies 7 meV per atom below the crystal.", "The magnetic order is undecided, since the lowest states are too close to rank with confidence.", "The crystal's O₂ or O₃ groups have unpaired electrons, which r²SCAN+rVV10 spreads into a band. The superoxides of K, Rb and Cs are really insulators (Kováčik et al., 2012, arXiv:1206.1423), and this crystal may well be one too."]}, "run_times": {"this_property": ["The learned potential PET-OMat, first guess at the structure, which DFT may not use (18 atoms): 15 s on 4 vCPUs (Intel Xeon).", "The learned potential PET-OMat, screening and relaxations of candidate slabs, 4 runs: from 2.6 min (at most 96 atoms, 1 face) to 11 min (at most 96 atoms, 12 faces) on 16 vCPUs, summing to 21 min.", "r²SCAN+rVV10 relaxation in a fixed cell, 4 runs (spin-polarised, cell with vacuum): from 84 s (36 atoms, 40 k-points, 6 steps) to 6.9 min (54 atoms, 35 k-points, 12 steps) on 16 vCPUs (Intel Xeon), summing to 13 min.", "r²SCAN+rVV10 single point, 7 runs (spin-polarised): from 50 s (18 atoms, 1,064 k-points) to 4.3 min (54 atoms, 70 k-points, cell with vacuum) on 16 vCPUs, summing to 13 min.", "Together these used 13 vCPU-hours.", "These runs were for 4 cuts of its faces together."]}}